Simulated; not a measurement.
{"formula": "BaPt2Au4", "space_group": "I4/mmm", "property": "electric field gradients and quadrupole couplings", "method": {"name": "r²SCAN", "program": "dft", "known_error": "These runs use's own PAW data, which differ from the ground state's."}, "notes": ["The gradients are for atoms at rest. Vzz is the tensor's principal value of largest size. A coupling is the size of eQVzz/h, for the isotope's tabulated quadrupole moment Q (Stone, IAEA, INDC(NDS)-0833, 2021).", "Spin–orbit coupling is left out, which can move the gradients at and beside Pt and Au. In our tests it moved some heavy elements' by next to nothing, and Bi's in Bi₂Se₃ by over half.", "We haven't compared a gradient at Pt with measurement, so the known error doesn't cover it."], "caution": "Some of these results are doubtful; see the notes after them.", "values": {"sites": {"Ba": {"Vzz_1e21_V_per_m2": 0.33, "asymmetry": 0.0, "isotope": "137Ba", "quadrupole_coupling_size_MHz": 1.91, "highest_NQR_line_MHz": 0.954}, "Pt": {"Vzz_1e21_V_per_m2": -11.8, "asymmetry": 0.0}, "Au": {"Vzz_1e21_V_per_m2": 22.6, "asymmetry": 0.98, "isotope": "197Au", "quadrupole_coupling_size_MHz": 299, "highest_NQR_line_MHz": 172}}}, "structure": {"cell": {"a": 7.08, "c": 5.536}, "sites": [["Ba", "2a", 0, 0, 0], ["Pt", "4d", 0, 0.5, 0.25], ["Au", "8h", 0.3035, 0.3035, 0]], "relaxed_in": "r²SCAN", "starting_structure": "a calculated one from the Alexandria database"}, "ground_state": {"method": "r²SCAN", "program": "dft", "energy_above_hull_meV_per_atom": 102, "magnetic_order": "none"}, "notes_on_the_results": {"notes": ["By Löwdin's projections in the DFT code, Au's d orbitals hold 9.71 electrons, and dxy + dx²−y² − (dxz + dyz)/2 − dz² is −0.01, with z along the axis of Vzz. These counts move charge from anions to cations, so they compare only between sites with like neighbours, and to about 0.03 electron. A positive imbalance makes Vzz more positive, but uneven p orbitals, which aren't counted, often outweigh it.", "The gradient at Pt is what is left of large parts that cancel.", "The gradient at Au is less sure than the known error says. Those of linear gold(I) were 11 to 38% too small, and those of square-planar gold(III) up to 1.9 mm/s off, most of all where the measured one is near zero.", "At Ba and Pt, a coarser mesh of k-points may change the gradient by up to a quarter, or by 0.04 × 10²¹ V/m² where it is small.", "Where the asymmetry is near 1, Vzz's sign and axis say little."]}, "run_times": {"this_property": ["r²SCAN single point with electric field gradients (7 atoms, 2,916 k-points): 60 s on 4 vCPUs (Intel Xeon).", "r²SCAN single point with electric field gradients on a coarser k-mesh as a check (7 atoms, 1,372 k-points): 25 s on 4 vCPUs (Intel Xeon).", "r²SCAN single point (7 atoms, 9×9×9 k-mesh): 30 s on 4 vCPUs (Intel Xeon).", "Together these used 7.7 vCPU-minutes."]}}